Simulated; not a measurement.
{"formula": "LaY3Mn4Si4", "space_group": "P4mm", "property": "magnetic ground state among collinear orders", "method": {"name": "r²SCAN", "program": "dft", "known_error": "On metals of V to Ni other than oxides and halides in our tests, it told rightly whether a magnet has a net moment or is an antiferromagnet in 82 of 96, made strong magnets' net moments 14% too large on average, and gave moments to 13 of 22 that have no magnetic order. Its competing phases and elements may have used any of our builds. Put on one zero, their energies agreed within 0.13 meV per atom in nine of ten, but about one magnetic run in fifty ended in another state."}, "notes": ["The moments are spins alone, and a site's is that within a sphere whose radius is about 0.4 of its atom's shortest bond.", "A label such as Mn1 counts that element's sites, in the structure's order.", "Plain r²SCAN's moments in the antiferromagnetic metals that we tested were about right where the measured ones are large, but 1 to 2 μB too high where those are about 2 μB or less. Plain r²SCAN also gives moments, small or large, to many metals that have no magnetic order.", "r²SCAN's large moments on Mn made several metals' volumes over 5% too large in our tests."], "caution": "Some of these results are doubtful; see the notes after them.", "values": {"magnetic_order": "antiferromagnetic", "kind_of_order_is_decided_in_this_method": true, "net_moment_μB_per_formula_unit": 0.0, "site_moments_μB": {"Mn1": [3.61, -3.61], "Mn2": [3.58, -3.58]}, "list_of_orders": [{"order": "the ground state's order (spins opposed in all of the Mn1–Mn1 pairs at 2.88 Å, all of the Mn2–Mn2 pairs at 2.88 Å, none of the Mn1–Mn2 pairs at 7.10 Å and all at 7.45 Å)", "energy_meV_per_magnetic_atom": -206}, {"order": "spins opposed in all of the Mn1–Mn1 pairs at 2.88 Å, all of the Mn2–Mn2 pairs at 2.88 Å, none of the Mn1–Mn2 pairs at 7.10 Å and none at 7.45 Å", "energy_meV_per_magnetic_atom": -201}, {"order": "spins opposed in none of the Mn1–Mn1 pairs at 2.88 Å, all of the Mn2–Mn2 pairs at 2.88 Å, half of the Mn1–Mn2 pairs at 7.10 Å and half at 7.45 Å", "energy_meV_per_magnetic_atom": -110}, {"order": "parallel spins", "energy_meV_per_magnetic_atom": 0}]}, "structure": {"cell": {"a": 4.068, "c": 14.543}, "sites": [["La", "1a", 0, 0, 0], ["Y", "1a", 0, 0, 0.5024], ["Y", "1b", 0.5, 0.5, 0.1668], ["Y", "1b", 0.5, 0.5, 0.6537], ["Mn", "2c", 0.5, 0, 0.334], ["Mn", "2c", 0.5, 0, 0.822], ["Si", "1a", 0, 0, 0.2278], ["Si", "1a", 0, 0, 0.7149], ["Si", "1b", 0.5, 0.5, 0.4417], ["Si", "1b", 0.5, 0.5, 0.9258]], "relaxed_in": "r²SCAN", "starting_structure": "a calculated one from the Materials Project"}, "ground_state": {"method": "r²SCAN", "program": "dft", "energy_above_hull_meV_per_atom": 12}, "notes_on_the_results": {"notes": ["By their coarse meshes of k-points, the list's energies can be several meV off.", "Spins are opposed in all of the Mn1–Mn1 pairs at 2.88 Å and in all of the Mn2–Mn2 pairs at 2.88 Å.", "This is the lowest state found from 28 collinear starts. The list's distances and energies, per Mn, are from rougher runs with fewer k-points, on one structure close to the final one. With the two compared states relaxed and with the full k-points, this state lies 188 meV per Mn below parallel spins. The list leaves out further states, from −80 up."]}}